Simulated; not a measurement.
{"formula": "CsNbNiSe3", "space_group": "P2_1/m", "property": "relaxed structure and formation energy", "method": {"name": "r²SCAN+rVV10", "program": "dft"}, "notes": ["The hull is built from a list of measured and predicted phases of these elements, in the same method. Most of those were relaxed by a learned potential and then loosely by DFT, which in a few left the potential's cell as it was.", "In our tests the cohesive energies of 22 transition metals missed by 0.4 eV per atom on average, and a compound carries its elements' errors in proportion.", "A label such as Se1 counts that element's sites, in the structure's order.", "Our list of phases has no other structure of this formula, so none was compared."], "caution": "Some of these results are doubtful; see the notes after them.", "structure": {"cell": {"a": 9.192, "b": 3.702, "c": 9.833, "beta": 116.71}, "sites": [["Cs", "2e", 0.0104, 0.25, 0.2662], ["Ni", "2e", 0.523, 0.25, 0.613], ["Nb", "2e", 0.4657, 0.25, 0.1752], ["Se", "2e", 0.3463, 0.25, 0.8664], ["Se", "2e", 0.6596, 0.25, 0.4516], ["Se", "2e", 0.7452, 0.25, 0.8575]], "relaxed_in": "r²SCAN+rVV10", "before_relaxation": {"source": "a calculated one from the Open Quantum Materials Database", "space_group": "P2_1/m", "cell": {"a": 9.127, "b": 3.739, "c": 9.931, "beta": 114.74}, "sites": [["Cs", "2e", 0.0084, 0.25, 0.2759], ["Ni", "2e", 0.5226, 0.25, 0.6108], ["Nb", "2e", 0.4657, 0.25, 0.1765], ["Se", "2e", 0.3477, 0.25, 0.874], ["Se", "2e", 0.661, 0.25, 0.4456], ["Se", "2e", 0.7443, 0.25, 0.8495]]}}, "values": {"formation_energy_eV_per_atom": -1.009, "energy_above_hull_meV_per_atom": 10, "cohesive_energy_eV_per_atom": 4.44, "band_gap_eV": 0.0, "states_at_fermi_level_per_eV_per_atom": 0.08, "unenhanced_sommerfeld_coefficient_mJ_per_K2_per_mol_of_atoms": 0.19, "density_g_per_cm3": 5.79, "volume_Å3_per_atom": 24.91, "magnetic_order": "none", "dimensions_of_bonding": 3, "is_polar": false, "nearest_neighbours_Å": {"Ni–Se": 2.35, "Nb–Se": 2.49, "Cs–Se": 3.47}, "neighbours": {"Cs": "8 Se (7 at 3.47 to 3.64 and 1 at 4.36 Å), 2 Cs at 3.70 Å and 3 Ni (2 at 4.32 and 1 at 4.40 Å) [3 more Se at 5.20 to 5.29 Å]", "Ni": "4 Se (1 at 2.35, 2 at 2.39 and 1 at 2.43 Å), 2 Nb at 2.75 Å and 2 Ni at 2.77 Å [NiSe₄ tetrahedron, angles 102 to 117°]", "Nb": "6 Se at 2.49 to 2.73 Å and 2 Ni at 2.75 Å [NbSe₆ octahedron, angles 78 to 105°]", "Se1": "3 Nb (2 at 2.69 and 1 at 2.73 Å) and 2 Cs at 3.47 Å", "Se2": "3 Ni (2 at 2.39 and 1 at 2.43 Å), 1 Nb at 2.49 Å and 3 Cs (2 at 3.57 and 1 at 4.36 Å)", "Se3": "1 Ni at 2.35 Å, 2 Nb at 2.59 Å and 3 Cs (2 at 3.52 and 1 at 3.64 Å)"}, "shortest_distances_of_other_pairs_Å": {"Nb–Nb": 3.7}, "lowest_mixture_of_other_formulas": [{"formula": "CsNb2Se4", "space_group": "Pbcm", "share_of_atoms": 0.467, "formation_energy_eV_per_atom": -1.226, "structure_is_by_analogy": true}, {"formula": "Cs3NbSe4", "space_group": "Pnma", "share_of_atoms": 0.267, "formation_energy_eV_per_atom": -1.396}, {"formula": "Ni3Se2", "space_group": "R32", "share_of_atoms": 0.25, "formation_energy_eV_per_atom": -0.295, "structure_is_from": "the Materials Project"}, {"formula": "Ni", "share_of_atoms": 0.017}], "energy_above_that_mixture_meV_per_atom": 10}, "notes_on_the_results": {"notes": ["DFT reaches this structure both by itself and after a learned potential has taken the relaxation's first steps. No distortion of lower symmetry was looked for, except any that an order of spins or orbitals brings, so the crystal may be unstable against one.", "The states at the Fermi level are averaged over about 0.1 eV. Its bands overlap so little that this average may be what gives it most of them, so they and the Sommerfeld coefficient are only rough.", "Through its 4 Se, Ni shares edges with 2 Ni and 2 Nb, and corners with 2 Ni (Ni–Se–Ni 102°) and 1 Nb. Through its 6 Se, Nb shares edges with 2 Ni and 4 Nb, and a corner with 1 Ni. That count leaves out Cs.", "The formation energy is relative to bcc Cs, ferromagnetic fcc Ni, bcc Nb and trigonal Se.", "No lower state came from starting with parallel or opposed spins.", "Any gap is under 0.05 eV, as the valence and conduction bands touch or nearly do. They are at most 0.03 eV apart.", "Its bands, in r²SCAN+rVV10, touch or overlap only slightly, and that functional can close a real gap."], "on_the_method": {"known_error": "On compounds with a large volume per atom in our tests, it missed measured formation enthalpies by 0.06 eV per atom and volumes by 1.7% on average. Its competing phases and elements may have used any of our builds. Put on one zero, their energies agreed within 0.13 meV per atom in nine of ten, but about one magnetic run in fifty ended in another state."}}, "run_times": {"relaxation_and_ground_state": ["The learned potential PET-OMat, first guess at the structure, which DFT may not use (12 atoms): 7 s on 4 vCPUs (AMD EPYC).", "r²SCAN+rVV10 single point, 2 runs (12 atoms, spin-polarised): 49 s (36 k-points) and 50 s (32 k-points) on 4 vCPUs (Intel Xeon).", "r²SCAN+rVV10 single point, 15 runs: from 9 s (12 atoms, 120 k-points, light settings) to 79 s (24 atoms, 64 k-points, spin-polarised, light settings) on 16 vCPUs (Intel Xeon), summing to 6.7 min.", "r²SCAN+rVV10 relaxation, 2 runs (12 atoms): 12 s (36 k-points, 5 steps) and 18 s (72 k-points, 6 steps) on 16 vCPUs (Intel Xeon).", "r²SCAN+rVV10 single point with band energies, 3 runs (12 atoms, 168 k-points): from 17 s (bands at 15 k-points) to 39 s (bands at 230 k-points) on 16 vCPUs (Intel Xeon), summing to 74 s.", "Together these used 2.4 vCPU-hours."]}}